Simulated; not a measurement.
{"formula": "BaZn2As2", "space_group": "Pnma", "property": "relaxed structure and ground state", "method": {"name": "vdW-DF2", "program": "VASP 6.6.1", "in_general": "The crystal is relaxed with density functional theory in VASP, a plane-wave PAW code, using vdW-DF2, a nonlocal van der Waals functional, with spin. DFT starts from a learned potential's guess (PET-MAD or PET-OMat) where that lies near the starting structure, and from the starting structure too where the guess goes far. A few collinear magnetic orders are tried wherever a moment survives, and the relaxation keeps the starting symmetry unless such an order lowers it. All this is at 0 K, for perfectly ordered crystals, without zero-point energy, spin–orbit coupling or a Hubbard U. VASP gives the energies, forces and stresses, and our own optimiser moves the atoms and the cell, with the stress corrected for the finite cutoff."}, "structure": {"cell": {"a": 10.53, "b": 4.417, "c": 11.365}, "sites": [["Ba", "4c", 0.2491, 0.25, 0.328], ["Zn", "4c", 0.0527, 0.25, 0.6203], ["Zn", "4c", 0.1023, 0.25, 0.0564], ["As", "4c", 0.3499, 0.25, 0.0391], ["As", "4c", 0.4829, 0.25, 0.6591]], "relaxed_in": "vdW-DF2", "starting_structure": "a measured one from the Crystallography Open Database", "before_relaxation": {"space_group": "Pnma", "cell": {"a": 10.01, "b": 4.246, "c": 10.91}, "sites": [["Ba", "4c", 0.2465, 0.25, 0.3248], ["Zn", "4c", 0.0498, 0.25, 0.6154], ["Zn", "4c", 0.0964, 0.25, 0.05], ["As", "4c", 0.348, 0.25, 0.0386], ["As", "4c", 0.4792, 0.25, 0.6618]]}}, "values": {"volume_Å3_per_atom": 26.43, "density_g_per_cm3": 5.25, "formation_energy_eV_per_atom": -0.706, "band_gap_eV": 0.0, "magnetic_order": "none"}, "measured": ["Measured at an unlisted temperature: a = 10.010 Å, b = 4.246 Å and c = 10.910 Å (Zeitschrift für Naturforschung B 33, 151, 1978; COD 7221354). The relaxed volume is 14.0% larger. In the measured cell, the relaxed fractional coordinates put every atom within 0.10 Å of its measured place."], "notes_on_the_results": {"notes": ["Relaxed BaZn₂As₂: space group Pnma, 20 atoms in the primitive cell, 26.43 Å³ per atom, 5.25 g/cm³", "Neighbours: Ba has 7 As at 3.42 to 3.81 Å and 9 Zn at 3.45 to 3.94 Å [2 more As at 4.47 to 4.50 Å]. Zn1 has 4 As (2 at 2.60, 1 at 2.61 and 1 at 2.80 Å) [ZnAs₄, with angles of 94, 114, 116 and 117°]. Zn2 has 4 As (1 at 2.61, 2 at 2.65 and 1 at 2.75 Å) [ZnAs₄ tetrahedron, angles 104 to 113°]. As1 has 4 Zn (2 at 2.60, 1 at 2.61 and 1 at 2.80 Å) and 3 Ba (2 at 3.42 and 1 at 3.45 Å). As2 has 4 Zn (1 at 2.61, 2 at 2.65 and 1 at 2.75 Å) and 4 Ba (2 at 3.59 and 2 at 3.81 Å). The shortest Zn–Zn distance is 3.34 Å.", "Formation energy: −0.706 eV per atom, from bcc Ba (space group Im-3m), hcp Zn (space group P6_3/mmc) and grey As (space group R-3m).", "Magnetism: no moments. No lower state came from starting with parallel spins.", "Band gap (vdW-DF2): none, or under 0.05 eV, as the valence and conduction bands touch or nearly do. They are at most 0.01 eV apart, and the search goes no further. The density of states at the Fermi level, averaged over about 0.1 eV, is under 0.02 per eV per atom."]}, "run_times": {"this_calculation": ["VASP, vdW-DF2 single point, 4 runs (20 atoms): from 1.8 min (12 k-points, spin-polarised, light settings) to 3.7 min (63 k-points, spin-polarised, light settings) on 32 vCPUs, summing to 11 min.", "The learned potential PET-OMat, finite-difference Hessian to precondition DFT's relaxation (20 atoms): 9 s on 4 vCPUs (Intel Xeon).", "VASP, vdW-DF2 relaxation (20 atoms, 40 k-points, 4 steps): 8.4 min on 32 vCPUs (Intel Xeon).", "VASP, vdW-DF2 single point with band energies (20 atoms, 84 k-points, bands at 256 k-points): 20 min on 32 vCPUs (Intel Xeon).", "Together these used 21 vCPU-hours."]}}